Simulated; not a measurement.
{"formula": "ZnGeO3", "space_group": "R3c", "property": "Raman spectrum", "method": {"name": "harmonic modes at Γ, from force constants, Born charges and Raman tensors by perturbation theory in r²SCAN, with Placzek's formula for a powder's areas at 532 nm and 300 K, off resonance", "program": "The DFT code, with our own scripts for the modes, their symmetries and their areas", "known_error": "In our tests on 40 insulators, half of 110 measured Raman lines were met within 1.4%, and nine in ten within 7%; the line of largest area was the one that is measured strongest in 8 of 10 crystals (whose spectra we took from memory), and no efficiency was set against a measured one."}, "notes": ["Strongest means of largest area. Widths aren't calculated, and a narrow line may stand taller.", "Only a few kinds of bond are examined in naming a mode's motion, so it may also stretch others.", "Polar modes are given at their transverse frequencies, with only the Raman area that is scattered within about 15 cm⁻¹ of those. Their longitudinal and oblique waves scatter at other frequencies, and are left out of the lines, the total and the shares.", "The remaining notes are on the crystal's structure and ground state.", "The gap of an oxide of Zn, Cd, In or tetravalent Sn in r²SCAN is often half the real one."], "caution": "Some of these results are doubtful; see the notes after them.", "structure": {"cell": {"a": 5.016, "c": 13.051}, "sites": [["Zn", "6a", 0, 0, 0], ["Ge", "6a", 0, 0, 0.2238], ["O", "18b", 0.0542, 0.345, 0.2967]], "relaxed_in": "r²SCAN", "starting_structure": "a calculated one from the Open Quantum Materials Database"}, "values": {"lines_allowed_by_symmetry": 13, "strongest_line_cm-1": 482, "strongest_line_percent_of_area": 61, "strongest_line_efficiency_1e-9_per_cm_per_sr": 61, "total_efficiency_1e-9_per_cm_per_sr": 99, "lines": [{"frequency_cm-1": 145, "symmetry": "A1", "area_percent_of_strongest": 3, "kinetic_energy_and_motion": "Zn 63%, O 23%; stretches Zn–O"}, {"frequency_cm-1": 189, "symmetry": "E", "area_percent_of_strongest": 16, "kinetic_energy_and_motion": "Zn 73%, O 25%; stretches Zn–O"}, {"frequency_cm-1": 221, "symmetry": "E", "area_percent_of_strongest": 3, "kinetic_energy_and_motion": "Zn 54%, Ge 27%, O 18%"}, {"frequency_cm-1": 266, "symmetry": "E", "area_percent_of_strongest": 5, "kinetic_energy_and_motion": "O 58%, Ge 41%"}, {"frequency_cm-1": 269, "symmetry": "A1", "area_percent_of_strongest": 3, "kinetic_energy_and_motion": "O 54%, Ge 44%"}, {"frequency_cm-1": 290, "symmetry": "E", "area_percent_of_strongest": 3, "kinetic_energy_and_motion": "O 82%"}, {"frequency_cm-1": 333, "symmetry": "E", "area_percent_of_strongest": 3, "kinetic_energy_and_motion": "Ge 66%, O 22%"}, {"frequency_cm-1": 421, "symmetry": "E", "area_percent_of_strongest": 5, "kinetic_energy_and_motion": "O 86%; stretches Ge–O and Zn–O"}, {"frequency_cm-1": 482, "symmetry": "A1", "area_percent_of_strongest": 100, "kinetic_energy_and_motion": "O 100%; stretches Zn–O"}, {"frequency_cm-1": 494, "symmetry": "E", "area_percent_of_strongest": 10, "kinetic_energy_and_motion": "O 88%; stretches Ge–O"}, {"frequency_cm-1": 574, "symmetry": "E", "area_percent_of_strongest": 2, "kinetic_energy_and_motion": "O 98%; stretches Zn–O"}, {"frequency_cm-1": 606, "symmetry": "A1", "area_percent_of_strongest": 5, "kinetic_energy_and_motion": "O 97%; stretches Ge–O"}, {"frequency_cm-1": 693, "symmetry": "E", "area_percent_of_strongest": 5, "kinetic_energy_and_motion": "O 98%; stretches Ge–O"}], "optical_modes_by_where_symmetry_allows_them": {"Raman and infrared": "4A1 + 9E", "neither Raman nor infrared": "5A2"}, "mean_electronic_permittivity": 4.29}, "ground_state": {"method": "r²SCAN", "program": "dft", "energy_above_hull_meV_per_atom": 81, "magnetic_order": "none"}, "notes_on_the_results": {"notes": ["In the vibration at 482 cm⁻¹, with the largest move of an atom taken as 0.1 Å, the first-order changes of length include +0.03 Å for Ge–O (1.87 to 1.95 Å long) and −0.10 to +0.04 Å for Zn–O (1.97 to 2.28 Å long, and changing most at 1.97).", "With a least direct gap of only 2.46 eV in r²SCAN, the Raman strengths are rough, and in our test a gap of 1.2 eV gave ZnO the wrong strongest line. They grow fast as a gap narrows, so any error in the gap shows in them, and a laser of 2.33 eV that is near the real gap, or above it, gives other strengths, by resonance.", "A separate calculation of its harmonic spectrum, by frozen waves, found no imaginary mode at its own wavevectors.", "The remaining notes are on the crystal's structure and ground state.", "Another structure of this formula, one from the Materials Project in space group R-3, lies 65 meV per atom below the crystal."]}, "run_times": {"this_property": ["r²SCAN DFPT Γ-point phonons, permittivity and Born charges with their ground state (10 atoms, 162 k-points, further k-points of its own for the field's response): 2.2 min on 4 vCPUs (AMD EPYC 7R43).", "r²SCAN DFPT Raman tensors and χ⁽²⁾ with their ground state (10 atoms, 5×5×5 k-mesh, further k-points of its own for the field's response): 39 s on 16 vCPUs (AMD EPYC).", "Together these used 19 vCPU-minutes."]}}